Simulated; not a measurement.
{"material": "amorphous Sc₀.₉Lu₀.₁O₁.₅ on monolayer WS₂", "family": "amorphous insulators on monolayer channels", "design": {"channel": "WS2", "host": "Sc", "guest": "Lu", "share": 0.1, "nitrogen": 0}, "what": "one periodic stack of amorphous Sc₀.₉Lu₀.₁O₁.₅ and monolayer WS₂, with two interfaces", "formula": "Lu5Sc43W12H8O76S24", "method": "A stack is periodic, with one perfect trigonal prismatic sheet of 12 formula units between the two faces of a film of the insulator. The film was melted and quenched alone by the learned potential PET-MAD, with every mass set to 25 u, and four hydrogens on each face, which extra anions balance (two H₂O in an oxide). Restraints kept it within 21 Å, the anions apart, and each hydrogen on an anion near its face. That potential, with D3's dispersion, laid the sheet on the film and set the stack's height. Then r²SCAN+rVV10 relaxed its atoms for up to about eight steps at Γ, and r²SCAN at one other k-point lined up the sheet and the film's middle by the potentials at their atoms. The insulator's edges are medians over 6 cells of the glass alone, which PET-MAD quenched and r²SCAN relaxed. They are from PBE0 with 1/ε∞ of exact exchange, in one snapshot of PET-MAD's zero-point and 300 K vibrations. The sheet is cut from the 2H crystal, as r²SCAN+rVV10 relaxes that. Its edges are the free sheet's in HSE06, each moved as spin–orbit coupling moves r²SCAN's. The code is our DFT code, but for the crystal, the spin–orbit shifts and the glass's ε∞, which are VASP's.", "check_against_measurements": {"summary": "This method failed its check, against 20 barriers for holes by photoemission on MoS₂ and WS₂ of one or more layers. A change of insulator was 1.31 eV off (root mean square), where 0.5 was allowed and predicting no change gives 1.28. The values were 1.0 eV off, and the worst, one each of TiO₂ and ZnO, 2.5 eV. Three changes of channel on silica were 0.95 eV off, against 0.57. Six conduction edges by internal photoemission were from 0.4 eV too low to 1.4 eV too high. These figures are from before hydrogen was tethered to the anions in the melt. The channel's gap, which the barrier for electrons subtracts, is unchecked, as are the density, the permittivity and the bonds.", "properties": {}}, "caveats": ["The barriers rest on the dipoles of the film's faces, which the potential and the assumed amount of hydrogen set, and the standard errors leave that out. The potential feels no long-range field, and nothing keeps a film unpolarised. So a stack's barriers are for the film's middle, between faces whose own can differ by 2 eV. An insulator that is grown on a sheet may meet it quite differently, and its screening of the sheet's gap isn't included.", "A stack has a gap if r²SCAN gives it over 0.3 eV at its one k-point. The others are averaged in, and the mean is unsound if they are the majority.", "By our own rule, a cell is partly crystallised if its cations' strongest Bragg peak is over half a perfect crystal's. Glassy ones have 0.15 to 0.4 of it, and some lie between.", "The hybrid's gaps of these glasses can miss those of real films by about 2 eV either way. Silica's is 9.9 eV against a measured 8.9 (Afanas'ev and Stesmans, 2000).", "The quick quench leaves defects in some films, such as molecules of water, or silicon with under four anions."], "this_stack": {"electron_barrier_ev": 3.217, "hole_barrier_ev": 0.587, "r2scan_gap_at_one_k_point_ev": 1.677}, "mean_of_all_stacks": {"electron_barrier_ev": 2.48, "hole_barrier_ev": 1.322, "percent_with_a_gap": 93.75}, "partly_crystallised": false, "strongest_bragg_peak_of_the_cations": 0.323, "closest_pair_across_without_hydrogen": {"atoms": "S–O", "angstrom": 2.75}, "hydrogens_on_no_anion": 0, "oxygens_with_two_or_more_hydrogens": 1, "quench_ps": 14.4, "structure_from_learned_potential": {"lattice_angstrom": [[10.97, 0.0, 0.0], [-5.485, 9.5, 0.0], [0.0, 0.0, 23.836]], "sites_fractional": [["W", 0.129, 0.6496, 0.0521], ["S", 0.7977, 0.3176, 0.9851], ["S", 0.7966, 0.3156, 0.117], ["W", 0.2943, 0.981, 0.0509], ["S", 0.9594, 0.6494, 0.9879], ["S", 0.9621, 0.6496, 0.1175], ["W", 0.1298, 0.1491, 0.051], ["S", 0.7958, 0.8154, 0.9854], ["S", 0.7959, 0.8171, 0.1169], ["W", 0.2967, 0.4826, 0.0518], ["S", 0.9637, 0.1494, 0.985], ["S", 0.9635, 0.1493, 0.1164], ["W", 0.4632, 0.8164, 0.0513], ["S", 0.1299, 0.483, 0.9867], ["S", 0.1292, 0.4827, 0.117], ["W", 0.4632, 0.3172, 0.0509], ["S", 0.129, 0.9821, 0.9853], ["S", 0.1292, 0.9831, 0.1165], ["W", 0.6298, 0.6496, 0.0514], ["S", 0.2964, 0.3164, 0.9856], ["S", 0.2966, 0.3152, 0.1169], ["W", 0.7965, 0.9828, 0.0506], ["S", 0.463, 0.6487, 0.9866], ["S", 0.4631, 0.6501, 0.117], ["W", 0.6327, 0.1499, 0.0506], ["S", 0.2954, 0.8146, 0.986], ["S", 0.2965, 0.8172, 0.1173], ["W", 0.795, 0.4813, 0.0519], ["S", 0.463, 0.1483, 0.9864], ["S", 0.4645, 0.1497, 0.1145], ["W", 0.9619, 0.8168, 0.0517], ["S", 0.6298, 0.4825, 0.9857], ["S", 0.629, 0.483, 0.1164], ["W", 0.9625, 0.3155, 0.0512], ["S", 0.6292, 0.9819, 0.9849], ["S", 0.6304, 0.9832, 0.1165], ["Sc", 0.7234, 0.5226, 0.5253], ["O", 0.0585, 0.7423, 0.2651], ["O", 0.7391, 0.3481, 0.533], ["O", 0.5241, 0.7136, 0.5472], ["O", 0.779, 0.192, 0.7179], ["O", 0.4296, 0.4458, 0.4203], ["O", 0.0123, 0.4426, 0.7456], ["Lu", 0.4486, 0.7635, 0.3659], ["Sc", 0.5552, 0.2109, 0.574], ["O", 0.6337, 0.1795, 0.8043], ["Sc", 0.6024, 0.5812, 0.3686], ["Sc", 0.5757, 0.1602, 0.7081], ["Sc", 0.2848, 0.9357, 0.3939], ["O", 0.6131, 0.7469, 0.4199], ["O", 0.9604, 0.4132, 0.4428], ["O", 0.9161, 0.1401, 0.6353], ["O", 0.2428, 0.7108, 0.6638], ["O", 0.2946, 0.5875, 0.4304], ["O", 0.104, 0.855, 0.5723], ["Sc", 0.0908, 0.6197, 0.3197], ["Sc", 0.1187, 0.1087, 0.3842], ["O", 0.4647, 0.9401, 0.4105], ["O", 0.6108, 0.9296, 0.3146], ["Sc", 0.6301, 0.6991, 0.6216], ["Sc", 0.263, 0.7512, 0.8438], ["O", 0.539, 0.815, 0.6472], ["Sc", 0.991, 0.0919, 0.8169], ["O", 0.9559, 0.0416, 0.7356], ["Sc", 0.4613, 0.3903, 0.7015], ["O", 0.3455, 0.1143, 0.5646], ["Sc", 0.3418, 0.3139, 0.5792], ["O", 0.0397, 0.7223, 0.3832], ["Sc", 0.5532, 0.9246, 0.5612], ["O", 0.1585, 0.3531, 0.6861], ["O", 0.4282, 0.2365, 0.8681], ["O", 0.2757, 0.6611, 0.7714], ["O", 0.9904, 0.0098, 0.4772], ["O", 0.7663, 0.63, 0.316], ["Sc", 0.9233, 0.0746, 0.5526], ["Sc", 0.895, 0.5513, 0.424], ["O", 0.8578, 0.7919, 0.8094], ["O", 0.9384, 0.6062, 0.5101], ["O", 0.5337, 0.0562, 0.6302], ["Sc", 0.2738, 0.431, 0.3589], ["O", 0.5164, 0.3719, 0.5283], ["O", 0.1991, 0.8791, 0.4681], ["Sc", 0.3972, 0.2293, 0.2917], ["Sc", 0.7491, 0.1862, 0.4781], ["Sc", 0.8599, 0.2811, 0.8], ["O", 0.4284, 0.5075, 0.7604], ["O", 0.825, 0.8871, 0.6026], ["Sc", 0.1325, 0.4037, 0.4779], ["O", 0.9175, 0.9426, 0.3652], ["Lu", 0.2913, 0.9509, 0.63], ["O", 0.7964, 0.1136, 0.4027], ["O", 0.7615, 0.6119, 0.6034], ["O", 0.605, 0.3206, 0.654], ["Sc", 0.9575, 0.3168, 0.6752], ["O", 0.3146, 0.2301, 0.6592], ["O", 0.5711, 0.3458, 0.2369], ["Sc", 0.9592, 0.8028, 0.3277], ["O", 0.0775, 0.6388, 0.8851], ["O", 0.3428, 0.8201, 0.5655], ["O", 0.4627, 0.2425, 0.7556], ["O", 0.8115, 0.0908, 0.8408], ["O", 0.9229, 0.454, 0.6346], ["O", 0.299, 0.4418, 0.5301], ["O", 0.143, 0.0357, 0.8044], ["Sc", 0.8978, 0.6404, 0.8458], ["O", 0.5993, 0.9025, 0.7596], ["O", 0.8909, 0.4708, 0.3457], ["O", 0.9499, 0.2663, 0.5273], ["O", 0.4518, 0.5079, 0.6313], ["O", 0.2846, 0.1265, 0.433], ["O", 0.4298, 0.0788, 0.3232], ["O", 0.7581, 0.2403, 0.2987], ["Sc", 0.4511, 0.5923, 0.4755], ["O", 0.3848, 0.9542, 0.8439], ["Sc", 0.1731, 0.0253, 0.5097], ["O", 0.4514, 0.5895, 0.3256], ["O", 0.2984, 0.0889, 0.2245], ["Sc", 0.0065, 0.8704, 0.7507], ["Sc", 0.1571, 0.7398, 0.5232], ["Sc", 0.6072, 0.0937, 0.3606], ["O", 0.7277, 0.7557, 0.7011], ["Sc", 0.331, 0.061, 0.7928], ["Lu", 0.761, 0.9707, 0.6914], ["Sc", 0.9405, 0.4377, 0.552], ["O", 0.2459, 0.2525, 0.3251], ["O", 0.9523, 0.6908, 0.6933], ["Sc", 0.0953, 0.6424, 0.7247], ["Lu", 0.325, 0.6164, 0.5964], ["O", 0.285, 0.7886, 0.326], ["Sc", 0.9389, 0.314, 0.3671], ["O", 0.1636, 0.9749, 0.3309], ["O", 0.1304, 0.1505, 0.5737], ["O", 0.8342, 0.4406, 0.8271], ["Sc", 0.6265, 0.3696, 0.8123], ["Sc", 0.6537, 0.6553, 0.7776], ["Sc", 0.5989, 0.9872, 0.8328], ["Sc", 0.4198, 0.8097, 0.7148], ["O", 0.7069, 0.5385, 0.442], ["Sc", 0.8, 0.9418, 0.4329], ["Sc", 0.7219, 0.4297, 0.2992], ["Sc", 0.1074, 0.1453, 0.6634], ["Sc", 0.216, 0.4459, 0.7618], ["O", 0.3764, 0.9731, 0.7218], ["Lu", 0.5013, 0.3015, 0.4375], ["O", 0.1469, 0.5531, 0.5418], ["O", 0.555, 0.3705, 0.3457], ["Sc", 0.9459, 0.8069, 0.6242], ["O", 0.7382, 0.995, 0.5085], ["O", 0.0798, 0.2958, 0.8136], ["O", 0.0901, 0.7565, 0.792], ["O", 0.4637, 0.7788, 0.8685], ["O", 0.6735, 0.4972, 0.7399], ["Sc", 0.2511, 0.9153, 0.272], ["Sc", 0.7816, 0.5054, 0.6688], ["O", 0.659, 0.2489, 0.4174], ["O", 0.1051, 0.9563, 0.6732], ["O", 0.1163, 0.4517, 0.3228], ["O", 0.5648, 0.0847, 0.5183], ["O", 0.101, 0.2808, 0.409], ["O", 0.6754, 0.5519, 0.8483], ["H", 0.5731, 0.3756, 0.1987], ["H", 0.6957, 0.9295, 0.3049], ["H", 0.356, 0.1174, 0.1912], ["H", 0.7405, 0.1809, 0.2664], ["H", 0.4388, 0.1931, 0.9025], ["H", 0.3827, 0.2884, 0.8801], ["H", 0.4841, 0.7216, 0.8931], ["H", 0.0622, 0.5722, 0.9144]]}, "structure_after_r2scan": {"lattice_angstrom": [[10.97, 0.0, 0.0], [-5.485, 9.5, 0.0], [0.0, 0.0, 23.836]], "sites_fractional": [["W", 0.111, 0.6304, 0.0524], ["S", 0.7802, 0.2985, 0.9854], ["S", 0.7788, 0.296, 0.1179], ["W", 0.2773, 0.9624, 0.0516], ["S", 0.9413, 0.6298, 0.988], ["S", 0.9439, 0.63, 0.1186], ["W", 0.1122, 0.13, 0.0517], ["S", 0.7789, 0.7974, 0.9854], ["S", 0.7775, 0.7973, 0.1178], ["W", 0.2788, 0.4637, 0.0518], ["S", 0.9461, 0.1307, 0.9857], ["S", 0.9457, 0.1302, 0.1175], ["W", 0.4457, 0.7976, 0.0516], ["S", 0.1119, 0.4642, 0.9864], ["S", 0.1121, 0.4635, 0.1179], ["W", 0.4451, 0.2977, 0.0511], ["S", 0.1109, 0.9625, 0.9857], ["S", 0.1118, 0.9635, 0.1178], ["W", 0.6118, 0.6312, 0.0513], ["S", 0.278, 0.2971, 0.9855], ["S", 0.279, 0.2969, 0.1176], ["W", 0.779, 0.9639, 0.0514], ["S", 0.4448, 0.6303, 0.9858], ["S", 0.4454, 0.6308, 0.1175], ["W", 0.6148, 0.1305, 0.0509], ["S", 0.2779, 0.7959, 0.9863], ["S", 0.2789, 0.7975, 0.118], ["W", 0.7772, 0.4626, 0.0525], ["S", 0.4454, 0.129, 0.9862], ["S", 0.4483, 0.1308, 0.115], ["W", 0.9442, 0.7974, 0.0525], ["S", 0.6122, 0.464, 0.9856], ["S", 0.6106, 0.4648, 0.1166], ["W", 0.9456, 0.2971, 0.0518], ["S", 0.6127, 0.9634, 0.9853], ["S", 0.6128, 0.9641, 0.1174], ["Sc", 0.7336, 0.5355, 0.5236], ["O", 0.065, 0.7491, 0.2631], ["O", 0.7442, 0.357, 0.528], ["O", 0.525, 0.7194, 0.5489], ["O", 0.7856, 0.1975, 0.7166], ["O", 0.4354, 0.45, 0.4202], ["O", 0.0148, 0.45, 0.7438], ["Lu", 0.452, 0.7659, 0.3661], ["Sc", 0.5684, 0.2257, 0.5725], ["O", 0.6403, 0.1854, 0.8023], ["Sc", 0.6077, 0.5856, 0.3685], ["Sc", 0.5829, 0.1665, 0.707], ["Sc", 0.2829, 0.935, 0.3944], ["O", 0.616, 0.7488, 0.4205], ["O", 0.967, 0.422, 0.4436], ["O", 0.9215, 0.1453, 0.6347], ["O", 0.25, 0.6534, 0.6749], ["O", 0.3007, 0.5907, 0.4294], ["O", 0.113, 0.8735, 0.5741], ["Sc", 0.0957, 0.6245, 0.3177], ["Sc", 0.1192, 0.1118, 0.3834], ["O", 0.4654, 0.9422, 0.4103], ["O", 0.621, 0.932, 0.3165], ["Sc", 0.6357, 0.7058, 0.6206], ["Sc", 0.2648, 0.7654, 0.8475], ["O", 0.554, 0.8293, 0.6488], ["Sc", 0.0013, 0.107, 0.8156], ["O", 0.96, 0.0485, 0.7362], ["Sc", 0.4655, 0.3892, 0.6996], ["O", 0.3588, 0.1331, 0.5578], ["Sc", 0.3492, 0.3208, 0.5773], ["O", 0.0508, 0.7332, 0.3812], ["Sc", 0.5509, 0.9293, 0.565], ["O", 0.1647, 0.3514, 0.6854], ["O", 0.4309, 0.2404, 0.8666], ["O", 0.2823, 0.6726, 0.78], ["O", 0.995, 0.0154, 0.4755], ["O", 0.771, 0.6316, 0.3148], ["Sc", 0.9273, 0.079, 0.5517], ["Sc", 0.9087, 0.5652, 0.4245], ["O", 0.8575, 0.7924, 0.8096], ["O", 0.948, 0.6189, 0.5113], ["O", 0.5423, 0.0714, 0.63], ["Sc", 0.278, 0.4358, 0.3586], ["O", 0.5271, 0.3902, 0.5276], ["O", 0.2066, 0.8818, 0.4705], ["Sc", 0.4002, 0.2324, 0.2941], ["Sc", 0.7519, 0.1878, 0.4777], ["Sc", 0.8657, 0.2881, 0.7982], ["O", 0.4363, 0.5178, 0.7569], ["O", 0.83, 0.8923, 0.6023], ["Sc", 0.1378, 0.4099, 0.4768], ["O", 0.919, 0.945, 0.3642], ["Lu", 0.2977, 0.9937, 0.6303], ["O", 0.8013, 0.118, 0.4029], ["O", 0.7675, 0.6188, 0.6036], ["O", 0.6093, 0.3296, 0.6541], ["Sc", 0.9646, 0.3244, 0.6733], ["O", 0.3217, 0.2187, 0.6566], ["O", 0.5763, 0.3426, 0.2367], ["Sc", 0.9629, 0.8081, 0.3252], ["O", 0.0747, 0.6454, 0.8885], ["O", 0.3401, 0.8257, 0.5785], ["O", 0.4654, 0.2425, 0.7545], ["O", 0.8183, 0.1007, 0.8411], ["O", 0.9166, 0.4493, 0.6309], ["O", 0.301, 0.4436, 0.5294], ["O", 0.1455, 0.0431, 0.8049], ["Sc", 0.8977, 0.6448, 0.8455], ["O", 0.6027, 0.9012, 0.7616], ["O", 0.8975, 0.478, 0.3468], ["O", 0.953, 0.2698, 0.5261], ["O", 0.4573, 0.5082, 0.6308], ["O", 0.2871, 0.128, 0.4311], ["O", 0.434, 0.08, 0.3216], ["O", 0.7632, 0.245, 0.2993], ["Sc", 0.457, 0.5964, 0.4759], ["O", 0.3914, 0.9701, 0.8464], ["Sc", 0.1772, 0.0322, 0.5076], ["O", 0.4558, 0.593, 0.3247], ["O", 0.3017, 0.0948, 0.2237], ["Sc", 0.0049, 0.875, 0.7512], ["Sc", 0.1652, 0.7508, 0.5293], ["Sc", 0.6095, 0.0951, 0.3605], ["O", 0.7429, 0.7639, 0.7006], ["Sc", 0.3286, 0.0591, 0.79], ["Lu", 0.7663, 0.9779, 0.6913], ["Sc", 0.9453, 0.4432, 0.5488], ["O", 0.2484, 0.2569, 0.3247], ["O", 0.9644, 0.6954, 0.6931], ["Sc", 0.1063, 0.6516, 0.7286], ["Lu", 0.3248, 0.6102, 0.5978], ["O", 0.2908, 0.7914, 0.324], ["Sc", 0.9427, 0.3198, 0.3677], ["O", 0.1679, 0.9808, 0.3301], ["O", 0.1355, 0.1543, 0.5735], ["O", 0.8395, 0.4465, 0.8274], ["Sc", 0.6296, 0.373, 0.8119], ["Sc", 0.6577, 0.6588, 0.775], ["Sc", 0.6046, 0.9956, 0.8323], ["Sc", 0.4248, 0.8088, 0.715], ["O", 0.7182, 0.5482, 0.4403], ["Sc", 0.8018, 0.9447, 0.433], ["Sc", 0.7262, 0.4306, 0.3014], ["Sc", 0.1098, 0.1508, 0.6625], ["Sc", 0.2253, 0.4623, 0.7577], ["O", 0.3746, 0.9673, 0.7195], ["Lu", 0.5058, 0.3046, 0.4383], ["O", 0.1533, 0.5606, 0.5414], ["O", 0.5572, 0.373, 0.3469], ["Sc", 0.9497, 0.8128, 0.625], ["O", 0.7409, 0.9973, 0.5086], ["O", 0.0896, 0.3104, 0.811], ["O", 0.0999, 0.7728, 0.7941], ["O", 0.4662, 0.7941, 0.8747], ["O", 0.6776, 0.5, 0.74], ["Sc", 0.2576, 0.9216, 0.2723], ["Sc", 0.7895, 0.5122, 0.6684], ["O", 0.6625, 0.2509, 0.4162], ["O", 0.1052, 0.9625, 0.6755], ["O", 0.1194, 0.4552, 0.3224], ["O", 0.5694, 0.0891, 0.5196], ["O", 0.1043, 0.2859, 0.4086], ["O", 0.6763, 0.5539, 0.8488], ["H", 0.5742, 0.4036, 0.2081], ["H", 0.7112, 0.9377, 0.3125], ["H", 0.3788, 0.1336, 0.1974], ["H", 0.7473, 0.1854, 0.2673], ["H", 0.4263, 0.172, 0.894], ["H", 0.3876, 0.2896, 0.8836], ["H", 0.484, 0.7165, 0.8739], ["H", 0.0467, 0.5519, 0.9015]]}, "definitions": "The barrier for holes is the channel's valence edge less the insulator's, and that for electrons is the insulator's conduction edge less the channel's. By our own rule, the glass's valence edge passes over one filled level for every 20 anions, which in oxides usually puts it 0.2 to 0.7 eV under the highest, and with nitrogen can put it further. Its conduction edge passes over up to as many empty levels that are spread over fewer than ten atoms.", "run_times": ["r²SCAN and HSE06 on the channel in our DFT code, 2 runs (3 to 12 atoms): 22 to 28 s each on 16 vCPUs (AMD EPYC, Intel Xeon).", "melt, quench and vibrations of the glass with PET-MAD, 6 runs (105 atoms): 1,965 to 2,564 s each on 4 vCPUs (AMD EPYC).", "r²SCAN relaxation of the glass in our DFT code, 6 runs (105 atoms): 115 to 315 s each on 16 vCPUs (AMD EPYC).", "levels of the glass in our DFT code, once with HSE06 and twice with dielectric-dependent PBE0, 6 runs (105 atoms): 266 to 938 s each on 16 vCPUs (AMD EPYC, Intel Xeon).", "melt and quench of the film with PET-MAD, 16 runs (132 atoms): 1,989 to 4,510 s each on 4 vCPUs (AMD EPYC).", "relaxation of the sheet on the film with PET-MAD and D3, 16 runs (168 atoms): 335 to 875 s each on 4 vCPUs (AMD EPYC, Intel Xeon).", "r²SCAN+rVV10 relaxation of the stack in our DFT code, 16 runs (168 atoms): 76 to 1,269 s each on 16 vCPUs (AMD EPYC, Intel Xeon)."]}